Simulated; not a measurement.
{"formula": "CrF3·3H2O", "space_group": "R3m", "property": "band gap", "method": {"name": "HSE06, without phonons or spin–orbit coupling", "program": "dft", "known_error": "In our tests on 44 magnetic insulators of 3d metals, HSE06 missed the measured gap, mostly an edge of absorption, by 0.7 eV on average, and was usually too wide."}, "notes": ["The least direct gap is taken within one spin.", "Excitations within a partly filled d shell can absorb light far below this gap.", "Coordinates of k are in the reciprocal axes of the conventional cell.", "The remaining notes are on the crystal's structure and ground state.", "r²SCAN+U+rVV10 can choose the wrong magnetic order, or give one to a crystal that really has none."], "caution": "The crystal's structure or ground state is in some doubt; see the notes after the results.", "values": {"band_gap_eV": 5.71, "gap_type": "indirect", "valence_top_at": "Γ", "conduction_bottom_at": "zone-boundary point k = (0.5, 0.5, 0)", "least_direct_gap_eV": 5.88, "least_direct_gap_at": "zone-boundary point k = (0.5, 0.5, 0)", "sizes_of_the_largest_moments_within_atomic_spheres_μB": {"Cr": 2.42}}, "structure": {"cell": {"a": 7.209, "c": 7.532}, "sites": [["Cr", "3a", 0, 0, 0], ["O", "9b", 0.1281, 0.8719, 0.1559], ["H", "18c", 0.0601, 0.3452, 0.1657], ["F", "9b", 0.2069, 0.7931, 0.5259]], "relaxed_in": "r²SCAN+U+rVV10 (U = 1 eV on Cr)", "starting_structure": "a guess, made by putting other elements into another crystal's structure, and relaxing or resizing it with learned potentials"}, "ground_state": {"method": "r²SCAN+U+rVV10", "program": "dft", "energy_above_hull_meV_per_atom": 0, "band_gap_eV": 3.97, "magnetic_order": "ferromagnetic", "kind_of_order_is_decided_in_this_method": false}, "notes_on_the_results": {"notes": ["Both edges belong to the majority spin.", "The remaining notes are on the crystal's structure and ground state.", "The magnetic order is undecided, since the lowest states are too close to rank with confidence."]}, "run_times": {"this_property": ["HSE06 single point with band energies (13 atoms, 54 k-points, bands at 3 k-points, spin-polarised): 38 s on 16 vCPUs (Intel Xeon)."]}}